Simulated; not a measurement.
{"material": "amorphous SiO₂/largely crystalline HfO₂ with an oxide layer of 75% P and 25% Y", "family": "dipole layers between amorphous silica and largely crystalline hafnia", "design": {"dopant": "P", "codopant": "Y", "share": 25}, "added_cations_1e14_per_cm2": {"P": 5.44, "Y": 1.81}, "method": "Learned potentials made this structure. NEP89 quenched the two films, and PET-MAD relaxed them, and then, with every mass set to 25 u, melted the middle of the stack at 5000 K, held it at 3200 K for 4.5 ps, cooled it to 1400 K in 9 ps and then to 100 K, and relaxed it. r²SCAN at 500 eV (PAW, Γ point, dipole correction) then relaxed it for up to 12 steps, towards 0.12 eV/Å. Atoms tagged 0 stayed where the potentials put them, and those tagged 2 moved as one body. The undoped stacks' and crystalline oxides' values were calculated beforehand in the DFT code, with the same PAW files. A threshold shift is the vacuum step of a blank, which is the same stack with a layer of HfO₂, less this stack's. Each film's order is measured by the strongest Bragg peak of its outermost 12 cations, which is 1 in a perfect crystal. With only that many atoms, even a glass has a sizeable peak by chance. They are mostly atoms that are held during the melt, so either film can be less ordered nearer the layer. A cell counts only if a chain of bonds to oxygen joins the silica to the hafnia. By our own rule, a bond is within 1.25 times the sum of two covalent radii, or 3.1 Å for Ag, Cd, Hg, Tl, Pb, Bi and Po. This test wasn't applied to the blank's cells, or to those of the check against measurements. In trials with P alone, no chain of bonds joined the silica to the hafnia in 3 of 16 cells. The shift of such a cell is that of two separate faces with the oxide between them, and not of a bonded gate stack.", "check_against_measurements": "This method missed its check: for six elements, differences between mean shifts were 0.32 V off, where 0.25 was allowed and predicting no change gives 0.44. That supports a large change's direction, and not its size. The other quantities are unchecked. No measured shift was compared for P. Measured with Y alone, in other stacks: −0.14 V for 0.1 nm of its oxide, and −0.22 V for 0.7 nm (Zheng et al., IEEE Transactions on Electron Devices, 2022).", "limits": "There is no silicon channel, gate metal or fixed charge, and the layer was put at the interface by hand. The potentials have no explicit long-range electrostatics. PET-MAD's energies favour large dipoles more than r²SCAN's do, so it probably exaggerates differences between layers. The slab's free faces can set its gap. The melt's height is fixed by an assumed volume for each oxide, which the added thickness mostly repeats.", "zero_of_the_shifts": "The blank only adds HfO₂ to HfO₂, which should shift nothing, yet its vacuum step lies 0.26 ± 0.05 V from that of the stack with no layer, for an unknown cause. So the zero of these shifts is unsure by about that much, and those from the blank were mostly more negative than the measured ones.", "threshold_shift_of_all_cells_V": {"mean": -0.42, "standard_error": 0.111, "cells": 114, "mean_from_the_stack_with_no_layer": -0.139}, "r2SCAN": {"vacuum_step_hafnia_less_silica_eV": -0.029, "slab_gap_eV": 3.792, "highest_filled_state_shares": {"Si": 0.0, "O": 0.95, "Hf": 0.05, "P": 0.0, "Y": 0.0}, "lowest_empty_state_shares": {"Si": 0.29, "O": 0.69, "Hf": 0.0, "P": 0.01, "Y": 0.01}, "threshold_shift_V": -1.572, "largest_force_left_eV_per_angstrom": 0.067, "dopants": {"P": {"effective_coordination_number": 3.88, "oxygen_bond_angstrom": 1.542, "share_of_its_oxygens_on_Si": 0.22, "share_of_its_oxygens_on_Hf": 0.43}, "Y": {"effective_coordination_number": 5.6, "oxygen_bond_angstrom": 2.253, "share_of_its_oxygens_on_Si": 0.0, "share_of_its_oxygens_on_Hf": 0.5}}, "strongest_Bragg_peak_of_the_outermost": {"Hf": 1.0, "Si": 0.59}, "fewest_bonds_to_cut_to_part_the_films": 3, "Si_O_Si_bridges": 45, "oxygens_on_one_Si": 6, "O_O_bonds": 0}, "structure_from_the_learned_potentials": {"cell_angstrom": [10.5, 10.5, 30.0], "elements": "Si Si Si Si O Si O O O O O O O O Si O Si O O O O Si Si O Si O Si Si O Si O Si O O Si O O Si Si O Si O O O Si O Si O O O O O O O O Si O O O Si O O O O O O Si O O O Si O O O O Hf Hf Hf O O Hf O Hf O Hf O O Hf O O Hf Hf O O Hf Hf O O Hf Hf O O O O Hf O O Hf O Hf O O Hf O O O O O O O Hf O O O O Hf Hf O O O O O Hf Hf O O O O O O O O Hf Hf O O P O O O O P P O O O O O O O P P O O Y O P Y O O", "tags": "10110101010010101001100110010000001010010001110011011111001011010101111012222222211112211112212111111122111221212121221211121121221112221212222211111111111111111111111111", "positions_angstrom": [[5.511, 9.21, 11.505], [0.029, 0.477, 6.228], [5.162, 3.062, 12.118], [1.307, 1.106, 9.852], [0.359, 4.674, 5.589], [9.952, 3.506, 10.732], [9.82, 3.483, 7.611], [1.057, 4.652, 17.289], [0.684, 6.24, 7.799], [6.71, 8.152, 11.015], [0.181, 1.954, 5.577], [3.672, 9.9, 7.88], [10.395, 7.306, 10.185], [10.15, 7.222, 5.6], [4.64, 3.93, 9.476], [7.643, 7.976, 5.678], [10.343, 6.025, 9.182], [6.54, 6.491, 7.476], [8.519, 3.264, 5.308], [4.786, 10.072, 10.313], [1.289, 8.286, 12.214], [5.299, 6.483, 8.488], [2.772, 0.63, 7.279], [4.036, 1.971, 12.704], [7.88, 9.317, 11.198], [7.267, 3.893, 7.53], [9.726, 9.904, 8.749], [3.035, 4.728, 11.598], [4.418, 3.445, 7.98], [9.18, 8.419, 6.105], [9.658, 9.838, 5.429], [4.358, 3.107, 6.409], [4.987, 6.878, 5.397], [2.139, 1.494, 8.507], [9.576, 4.954, 13.381], [1.559, 10.446, 6.437], [4.201, 8.453, 12.222], [0.732, 6.16, 6.169], [6.57, 6.749, 5.888], [5.14, 7.987, 8.983], [3.713, 6.039, 6.06], [9.44, 8.628, 7.724], [3.912, 6.239, 7.664], [5.324, 2.858, 10.512], [4.032, 9.111, 9.24], [2.646, 6.26, 11.772], [8.556, 4.02, 8.485], [9.779, 0.637, 7.673], [6.737, 10.234, 12.041], [9.76, 6.374, 12.588], [2.232, 6.563, 5.667], [0.215, 2.134, 10.389], [5.506, 5.308, 9.566], [9.203, 8.847, 11.994], [8.53, 3.322, 9.934], [10.307, 7.673, 11.791], [7.074, 5.351, 5.237], [8.817, 5.601, 8.808], [9.676, 3.73, 12.295], [9.993, 3.36, 6.0], [0.328, 4.744, 10.107], [2.382, 1.144, 11.116], [3.708, 4.437, 5.712], [0.603, 10.148, 9.618], [3.584, 1.677, 6.32], [2.089, 3.488, 12.216], [7.146, 3.866, 5.906], [3.163, 4.292, 10.05], [2.798, 8.374, 10.031], [8.466, 9.942, 9.798], [2.76, 7.889, 11.595], [5.812, 2.971, 5.676], [4.422, 2.852, 21.038], [0.836, 6.734, 24.71], [7.84, 6.733, 24.703], [4.339, 0.115, 23.232], [6.088, 2.779, 24.333], [7.839, 0.117, 23.234], [6.088, 4.25, 22.94], [9.591, 6.778, 22.747], [9.588, 2.779, 24.339], [1.751, 8.647, 20.429], [6.065, 6.706, 20.63], [7.862, 2.456, 14.968], [2.854, 7.065, 20.628], [6.09, 6.777, 22.747], [9.589, 4.25, 22.948], [4.259, 4.185, 19.445], [2.314, 3.244, 19.606], [4.338, 5.494, 21.159], [1.022, 9.727, 19.003], [7.839, 5.364, 23.23], [7.835, 3.927, 24.76], [10.0, 3.457, 20.068], [0.839, 5.366, 23.235], [8.099, 4.347, 19.366], [5.05, 2.31, 18.816], [0.821, 5.919, 21.007], [1.55, 5.641, 15.765], [2.802, 1.574, 20.637], [4.391, 2.156, 16.144], [7.572, 7.855, 20.083], [2.585, 1.53, 22.75], [2.588, 9.503, 22.949], [9.393, 1.659, 20.683], [2.754, 0.567, 18.757], [7.877, 0.694, 17.032], [0.837, 0.117, 23.235], [6.09, 1.527, 22.75], [5.955, 1.401, 20.529], [2.585, 6.781, 22.752], [5.955, 0.0, 18.922], [4.339, 5.365, 23.231], [9.56, 0.965, 18.752], [4.34, 6.732, 24.705], [4.224, 9.378, 16.701], [9.588, 9.501, 22.944], [4.339, 3.924, 24.758], [4.307, 0.295, 21.149], [6.089, 9.499, 22.943], [9.452, 7.064, 20.585], [7.833, 0.323, 21.061], [6.189, 5.139, 19.293], [0.838, 1.484, 24.71], [8.001, 4.793, 13.984], [0.933, 4.713, 19.249], [2.588, 2.779, 24.335], [0.828, 0.724, 20.865], [7.837, 9.175, 24.76], [0.835, 9.177, 24.761], [4.592, 7.901, 20.215], [2.93, 7.258, 15.825], [4.516, 0.691, 17.719], [2.587, 8.029, 24.337], [4.339, 9.174, 24.759], [0.839, 3.927, 24.763], [9.835, 8.809, 19.666], [7.839, 1.484, 24.709], [2.18, 8.522, 17.817], [4.338, 1.482, 24.704], [2.589, 4.251, 22.946], [9.588, 1.53, 22.753], [6.089, 8.027, 24.333], [9.588, 8.028, 24.333], [7.561, 2.748, 20.446], [7.977, 5.556, 21.146], [9.708, 8.331, 16.262], [4.545, 4.399, 17.321], [6.534, 3.03, 12.936], [9.549, 5.803, 19.028], [4.463, 4.508, 12.334], [8.965, 1.674, 17.391], [2.865, 8.672, 16.441], [1.645, 1.39, 13.514], [0.268, 4.875, 14.432], [2.099, 9.624, 15.51], [2.762, 5.73, 19.144], [3.253, 4.29, 15.211], [0.132, 7.107, 16.154], [10.376, 9.495, 17.125], [4.426, 3.693, 15.997], [7.104, 3.527, 14.347], [5.807, 4.058, 15.115], [8.385, 8.029, 16.946], [7.965, 9.5, 18.598], [9.599, 9.001, 14.876], [2.486, 1.976, 12.449], [0.36, 0.251, 15.073], [8.452, 3.076, 17.777], [10.16, 1.752, 16.452]]}, "structure_after_r2SCAN": {"cell_angstrom": [10.5, 10.5, 30.0], "elements": "Si Si Si Si O Si O O O O O O O O Si O Si O O O O Si Si O Si O Si Si O Si O Si O O Si O O Si Si O Si O O O Si O Si O O O O O O O O Si O O O Si O O O O O O Si O O O Si O O O O Hf Hf Hf O O Hf O Hf O Hf O O Hf O O Hf Hf O O Hf Hf O O Hf Hf O O O O Hf O O Hf O Hf O O Hf O O O O O O O Hf O O O O Hf Hf O O O O O Hf Hf O O O O O O O O Hf Hf O O P O O O O P P O O O O O O O P P O O Y O P Y O O", "tags": "10110101010010101001100110010000001010010001110011011111001011010101111012222222211112211112212111111122111221212121221211121121221112221212222211111111111111111111111111", "positions_angstrom": [[5.577, 9.175, 11.493], [0.029, 0.477, 6.228], [5.422, 3.043, 12.037], [1.355, 1.067, 9.86], [0.359, 4.674, 5.589], [10.027, 3.47, 10.694], [9.82, 3.483, 7.611], [1.685, 4.368, 17.163], [0.684, 6.24, 7.799], [6.766, 8.118, 10.977], [0.181, 1.954, 5.577], [3.672, 9.9, 7.88], [10.437, 7.267, 10.202], [10.15, 7.222, 5.6], [4.718, 3.916, 9.465], [7.643, 7.976, 5.678], [10.356, 6.006, 9.184], [6.54, 6.491, 7.476], [8.519, 3.264, 5.308], [4.839, 10.046, 10.311], [1.378, 8.241, 12.204], [5.299, 6.483, 8.488], [2.772, 0.63, 7.279], [4.316, 1.897, 12.558], [7.94, 9.266, 11.218], [7.267, 3.893, 7.53], [9.726, 9.904, 8.749], [3.205, 4.67, 11.644], [4.418, 3.445, 7.98], [9.18, 8.419, 6.105], [9.658, 9.838, 5.429], [4.358, 3.107, 6.409], [4.987, 6.878, 5.397], [2.139, 1.494, 8.507], [9.896, 4.868, 13.393], [1.559, 10.446, 6.437], [4.276, 8.425, 12.213], [0.732, 6.16, 6.169], [6.57, 6.749, 5.888], [5.171, 7.999, 8.945], [3.713, 6.039, 6.06], [9.44, 8.628, 7.724], [3.912, 6.239, 7.664], [5.517, 2.862, 10.418], [4.061, 9.107, 9.239], [2.78, 6.2, 11.81], [8.556, 4.02, 8.485], [9.779, 0.637, 7.673], [6.797, 10.178, 12.049], [9.921, 6.307, 12.614], [2.232, 6.563, 5.667], [0.258, 2.08, 10.382], [5.537, 5.322, 9.559], [9.259, 8.777, 12.004], [8.579, 3.31, 9.931], [10.389, 7.622, 11.819], [7.074, 5.351, 5.237], [8.817, 5.601, 8.808], [9.889, 3.688, 12.26], [9.993, 3.36, 6.0], [0.378, 4.7, 10.031], [2.503, 1.12, 11.054], [3.708, 4.437, 5.712], [0.634, 10.119, 9.59], [3.584, 1.677, 6.32], [2.309, 3.399, 12.263], [7.146, 3.866, 5.906], [3.258, 4.241, 10.088], [2.859, 8.327, 10.036], [8.504, 9.934, 9.824], [2.848, 7.832, 11.601], [5.812, 2.971, 5.676], [5.165, 2.593, 20.886], [1.584, 6.476, 24.565], [8.587, 6.475, 24.558], [5.087, -0.144, 23.088], [6.836, 2.521, 24.188], [8.586, -0.142, 23.089], [6.836, 3.992, 22.796], [10.338, 6.52, 22.603], [10.335, 2.521, 24.195], [2.493, 8.394, 20.313], [6.796, 6.446, 20.484], [8.177, 2.182, 14.731], [3.594, 6.806, 20.5], [6.837, 6.519, 22.602], [10.337, 3.992, 22.804], [4.965, 3.928, 19.31], [3.028, 2.989, 19.495], [5.075, 5.234, 21.012], [1.749, 9.46, 18.909], [8.587, 5.106, 23.085], [8.582, 3.669, 24.616], [10.713, 3.202, 19.92], [1.586, 5.108, 23.091], [8.81, 4.099, 19.223], [5.758, 2.042, 18.651], [1.55, 5.659, 20.875], [2.088, 5.395, 15.657], [3.54, 1.312, 20.5], [4.901, 1.886, 16.012], [8.307, 7.612, 19.996], [3.333, 1.272, 22.606], [3.335, 9.244, 22.804], [10.119, 1.415, 20.544], [3.493, 0.293, 18.633], [8.506, 0.446, 16.901], [1.584, -0.141, 23.091], [6.838, 1.269, 22.605], [6.686, 1.149, 20.383], [3.332, 6.523, 22.607], [6.641, -0.274, 18.799], [5.086, 5.107, 23.087], [10.22, 0.753, 18.594], [5.088, 6.473, 24.561], [4.878, 9.101, 16.52], [10.335, 9.243, 22.799], [5.087, 3.666, 24.614], [5.05, 0.045, 21.009], [6.837, 9.241, 22.798], [10.183, 6.799, 20.458], [8.569, 0.059, 20.887], [6.9, 4.881, 19.118], [1.586, 1.226, 24.566], [8.365, 4.639, 14.05], [1.653, 4.456, 19.134], [3.336, 2.52, 24.191], [1.557, 0.468, 20.689], [8.585, 8.917, 24.616], [1.583, 8.918, 24.616], [5.326, 7.642, 20.089], [3.541, 6.962, 15.689], [5.221, 0.408, 17.584], [3.335, 7.771, 24.192], [5.087, 8.916, 24.615], [1.586, 3.669, 24.618], [10.571, 8.552, 19.558], [8.586, 1.226, 24.565], [2.848, 8.27, 17.668], [5.085, 1.224, 24.56], [3.336, 3.993, 22.802], [10.335, 1.272, 22.609], [6.836, 7.769, 24.188], [10.335, 7.77, 24.189], [8.293, 2.497, 20.308], [8.701, 5.29, 20.997], [10.316, 8.062, 16.217], [4.991, 4.131, 17.203], [6.836, 3.038, 12.777], [10.268, 5.551, 18.898], [4.675, 4.464, 12.292], [9.591, 1.434, 17.244], [3.519, 8.392, 16.285], [2.034, 1.224, 13.496], [0.691, 4.786, 14.312], [2.739, 9.321, 15.336], [3.465, 5.483, 19.016], [3.69, 3.975, 15.091], [0.748, 6.849, 16.166], [11.013, 9.253, 17.014], [4.87, 3.415, 15.891], [7.466, 3.346, 14.234], [6.21, 3.867, 15.033], [9.005, 7.79, 16.917], [8.661, 9.287, 18.563], [10.193, 8.66, 14.8], [2.756, 1.896, 12.403], [0.951, -0.078, 15.016], [9.086, 2.839, 17.615], [10.748, 1.526, 16.262]]}, "notes_on_the_results": {"note": "This is one small cell. Its step scatters from cell to cell by 0.6 to 1.2 V, depending on the layer, so only the mean of many is a prediction. A state's shares are as the DFT code divides it among the atoms, and another division would give other shares. In 26 of the 114 cells in the mean, cutting 3 bonds or fewer would part the two films. The other 88 have a mean shift of −0.44 ± 0.13 V."}, "run_times": ["melt and quench of 2 cells with the learned potential PET-MAD, 64 runs (170 atoms): 2,610 to 5,539 s each on 4 vCPUs (AMD EPYC, Intel Xeon).", "r²SCAN relaxation, 128 runs (170 atoms): 126 to 662 s each on 16 vCPUs (AMD EPYC, Intel Xeon).", "HSE06 single point, 3 runs (170 atoms): 481 to 887 s each on 16 vCPUs (AMD EPYC, Intel Xeon)."]}